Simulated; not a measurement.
{"material": "amorphous SiO₂/largely crystalline HfO₂ with an oxide layer of 50% Sc and 50% Ta, at 10.9×10¹⁴ cations/cm²", "family": "thinner and thicker dipole layers between amorphous silica and largely crystalline hafnia", "design": {"dopant": "Ta", "codopant": "Sc", "share": 50, "cations": 12}, "added_cations_1e14_per_cm2": {"Sc": 5.44, "Ta": 5.44}, "method": "Learned potentials made this structure. NEP89 quenched the two films, and PET-MAD relaxed them, and then, with every mass set to 25 u, melted the middle of the stack at 5000 K, held it at 3200 K for 4.5 ps, cooled it to 1400 K in 9 ps and then to 100 K, and relaxed it. r²SCAN at 500 eV (PAW, Γ point, dipole correction) then relaxed it for up to 12 steps, towards 0.12 eV/Å. Atoms tagged 0 stayed where the potentials put them, and those tagged 2 moved as one body. The undoped stacks' and crystalline oxides' values were calculated beforehand in the DFT code, with the same PAW files. A threshold shift is the vacuum step of a blank, which is the same stack with a layer of HfO₂, less this stack's. The blank's layer has as many cations as this one. What HSE06 adds to the blank is taken from a blank with eight. No cell was tested for whether bonds still join the silica to the hafnia.", "check_against_measurements": "At this dose the method failed its check. With La, Al and Y, mean shifts from the blank were 0.37 V off, where predicting no shift gives 0.29, though the three came out in the measured order. From the stack with no layer, which wasn't the check's zero, they were 0.20 V off. The measured values were interpolated or scaled from other doses, and the other elements and quantities are unchecked at this one. Measured with Sc alone, in other stacks: −0.05 V for a whole film of its oxide, with fixed charge taken out (Adachi et al., ECS Transactions 11(4), 157, 2007). Measured with Ta alone, in other stacks: about +0.1 V from a cap of unknown dose (Sato et al., VLSI Symposium 2008).", "limits": "There is no silicon channel, gate metal or fixed charge, and the layer was put at the interface by hand. The potentials have no explicit long-range electrostatics. PET-MAD's energies favour large dipoles more than r²SCAN's do, so it probably exaggerates differences between layers. The slab's free faces can set its gap. The melt's height is fixed by an assumed volume for each oxide, which the added thickness mostly repeats.", "note": "This is one small glass. Its step scatters from glass to glass by 0.6 to 1.2 V, depending on the layer, so only the mean of many is a prediction. A state's shares are as the DFT code divides it among the atoms, and another division would give other shares.", "zero_of_the_shifts": "The blank only adds HfO₂ to HfO₂, which should shift nothing, yet its vacuum step lies 0.41 ± 0.05 V from that of the stack with no layer, for an unknown cause. So the zero of these shifts is unsure by about that much, and those from the blank were mostly more negative than the measured ones. This layer's mean shift is negative from the blank and positive from the stack with no layer, so the calculation doesn't show which way it moves a threshold.", "threshold_shift_of_all_cells_V": {"mean": -0.111, "standard_error": 0.075, "cells": 128, "mean_from_the_stack_with_no_layer": 0.299}, "r2SCAN": {"vacuum_step_hafnia_less_silica_eV": -0.079, "slab_gap_eV": 3.33, "highest_filled_state_shares": {"Si": 0.0, "O": 0.95, "Hf": 0.05, "Sc": 0.0, "Ta": 0.0}, "lowest_empty_state_shares": {"Si": 0.01, "O": 0.27, "Hf": 0.01, "Sc": 0.45, "Ta": 0.26}, "threshold_shift_V": -1.608, "largest_force_left_eV_per_angstrom": 0.271, "dopants": {"Sc": {"effective_coordination_number": 4.57, "oxygen_bond_angstrom": 2.077, "share_of_its_oxygens_on_Si": 0.24, "share_of_its_oxygens_on_Hf": 0.24}, "Ta": {"effective_coordination_number": 4.97, "oxygen_bond_angstrom": 1.945, "share_of_its_oxygens_on_Si": 0.21, "share_of_its_oxygens_on_Hf": 0.36}}, "Si_O_Si_bridges": 43, "oxygens_on_one_Si": 10, "O_O_bonds": 0}, "structure_from_the_learned_potentials": {"cell_angstrom": [10.5, 10.5, 31.0], "elements": "Si O Si O O O O O O Si O O O O Si Si O Si O Si O O O O Si O Si Si O O Si O O Si Si Si O O O Si O Si O O O Si Si Si Si O O O O O O O O O O O Si Si O O Si O O Si O O O O Hf O O O O O O O O O O O Hf Hf Hf O Hf O O O O O Hf Hf O O Hf O Hf O O O Hf O O O O Hf Hf O O Hf O O O O Hf Hf O O Hf Hf O O Hf O O Hf O O O Hf Hf O O O Hf O Hf O Hf O Sc Sc Sc Ta Sc O O Ta O Sc O O Ta O O O Sc O O O O O O Ta O Ta O O O O O O Ta O O O", "tags": "111010101100101011100001100001100000100110101101111001101110001000011100111121222112111212221112212122221211222122212111211211122111122112212222111111111111111111111111111111111111", "positions_angstrom": [[2.774, 8.26, 11.88], [0.08, 0.804, 10.429], [1.339, 1.363, 16.746], [9.895, 1.526, 6.355], [6.3, 2.334, 12.307], [2.95, 8.216, 5.633], [2.298, 9.656, 12.549], [3.954, 6.67, 9.057], [7.454, 8.135, 14.7], [10.223, 0.978, 11.991], [7.539, 0.433, 5.586], [5.524, 9.154, 5.558], [1.473, 7.229, 11.915], [8.316, 4.594, 7.998], [6.263, 9.715, 10.955], [4.426, 3.384, 8.88], [2.334, 4.108, 12.736], [7.247, 4.373, 9.161], [1.959, 2.596, 10.537], [0.412, 2.685, 6.898], [1.203, 8.597, 7.544], [1.874, 0.763, 8.522], [1.94, 2.366, 6.481], [7.464, 5.662, 10.15], [8.284, 5.705, 11.538], [10.326, 4.081, 6.333], [7.068, 9.426, 6.028], [8.041, 10.284, 8.627], [0.317, 2.795, 8.526], [5.647, 8.47, 10.107], [2.274, 2.607, 12.134], [9.375, 7.399, 7.578], [2.1, 6.208, 7.127], [9.219, 7.242, 5.96], [4.06, 9.236, 6.287], [2.875, 1.327, 7.332], [1.021, 1.7, 12.709], [3.12, 4.274, 8.552], [8.546, 5.795, 5.636], [7.708, 2.834, 11.686], [10.09, 10.18, 12.952], [1.636, 7.568, 6.354], [8.18, 4.257, 12.294], [5.764, 4.244, 8.527], [7.564, 3.069, 10.09], [4.963, 1.869, 11.508], [8.265, 1.59, 6.463], [4.266, 8.231, 9.305], [0.558, 6.777, 10.657], [4.621, 3.027, 10.436], [7.65, 10.127, 10.18], [0.289, 7.352, 5.428], [3.415, 0.221, 6.288], [9.925, 5.84, 11.361], [3.074, 8.674, 10.33], [9.588, 9.929, 8.292], [8.851, 1.787, 12.06], [5.218, 0.463, 10.775], [7.707, 6.723, 12.604], [7.849, 1.303, 8.042], [10.303, 8.498, 8.341], [2.657, 5.803, 8.601], [1.432, 5.898, 9.648], [7.112, 9.356, 7.66], [8.732, 4.411, 6.454], [4.313, 8.902, 7.838], [8.168, 8.371, 5.426], [1.042, 1.736, 9.513], [3.664, 1.834, 12.475], [10.423, 8.037, 9.891], [4.19, 2.051, 7.978], [7.878, 3.098, 5.962], [9.974, 9.721, 17.718], [6.466, 9.432, 12.516], [0.686, 5.8, 21.922], [2.754, 7.474, 17.161], [0.705, 4.231, 25.573], [2.541, 8.946, 15.078], [4.206, 4.232, 25.573], [0.706, 9.481, 25.573], [9.458, 1.822, 23.564], [4.354, 8.716, 18.536], [8.875, 3.78, 17.315], [7.706, 9.48, 25.572], [6.028, 6.833, 21.402], [2.458, 6.67, 21.44], [7.32, 10.074, 19.915], [4.208, 9.48, 25.573], [4.089, 9.781, 20.281], [5.957, 9.797, 23.753], [5.955, 1.824, 23.564], [9.458, 9.797, 23.752], [2.782, 8.492, 21.008], [6.078, 8.775, 20.964], [1.73, 4.462, 18.586], [2.456, 8.33, 25.144], [4.203, 7.04, 25.511], [5.699, 0.727, 19.853], [9.457, 3.08, 25.146], [5.357, 9.068, 15.761], [4.207, 5.665, 24.043], [7.709, 4.231, 25.574], [7.709, 7.038, 25.514], [4.208, 1.79, 25.52], [9.439, 5.808, 17.777], [2.456, 4.549, 23.755], [2.697, 5.994, 19.553], [5.417, 6.353, 19.598], [9.457, 4.544, 23.751], [5.957, 3.08, 25.147], [9.457, 8.329, 25.144], [7.738, 5.933, 21.888], [0.707, 7.038, 25.517], [4.208, 0.418, 24.048], [2.451, 7.076, 23.56], [4.26, 5.995, 21.961], [0.707, 1.79, 25.519], [2.864, 0.672, 19.721], [9.438, 5.174, 21.045], [7.434, 3.335, 18.886], [2.458, 1.828, 23.565], [7.738, 0.528, 21.8], [9.462, 1.35, 21.145], [2.457, 3.082, 25.148], [0.723, 0.789, 21.845], [8.179, 5.259, 19.301], [2.433, 1.85, 21.237], [5.958, 4.548, 23.755], [5.958, 7.073, 23.561], [5.616, 2.055, 21.488], [3.664, 4.683, 17.693], [1.518, 3.131, 20.008], [9.395, 3.277, 21.069], [7.708, 0.415, 24.046], [0.706, 5.667, 24.043], [10.245, 7.771, 17.555], [3.996, 3.07, 21.437], [7.707, 1.788, 25.515], [0.708, 0.417, 24.047], [7.953, 6.539, 16.462], [7.709, 5.664, 24.044], [9.46, 7.073, 23.561], [5.957, 8.33, 25.143], [2.458, 9.801, 23.756], [0.657, 5.085, 13.647], [3.84, 5.244, 13.984], [5.55, 8.173, 13.787], [6.826, 8.212, 16.695], [1.225, 7.23, 16.026], [9.45, 9.982, 19.627], [0.016, 9.139, 15.17], [4.17, 6.599, 18.224], [5.924, 3.076, 17.577], [8.63, 9.837, 14.517], [4.228, 3.63, 15.112], [8.349, 1.309, 14.806], [4.223, 2.898, 16.801], [4.167, 0.499, 21.975], [7.772, 4.177, 14.957], [4.087, 1.042, 16.698], [3.561, 9.536, 16.843], [5.723, 6.128, 14.232], [10.449, 3.461, 14.592], [5.523, 6.769, 16.951], [8.319, 9.685, 16.534], [3.952, 7.516, 12.69], [2.12, 5.991, 14.61], [1.372, 10.062, 14.176], [2.13, 2.692, 17.273], [7.763, 6.02, 14.52], [8.214, 1.556, 19.344], [0.119, 5.497, 19.412], [6.596, 3.489, 20.63], [1.747, 1.118, 15.162], [1.487, 10.374, 17.441], [10.21, 1.492, 16.798], [9.057, 2.836, 15.592], [7.188, 8.64, 18.48], [0.719, 5.339, 16.944], [9.664, 6.18, 14.376]]}, "structure_after_r2SCAN": {"cell_angstrom": [10.5, 10.5, 31.0], "elements": "Si O Si O O O O O O Si O O O O Si Si O Si O Si O O O O Si O Si Si O O Si O O Si Si Si O O O Si O Si O O O Si Si Si Si O O O O O O O O O O O Si Si O O Si O O Si O O O O Hf O O O O O O O O O O O Hf Hf Hf O Hf O O O O O Hf Hf O O Hf O Hf O O O Hf O O O O Hf Hf O O Hf O O O O Hf Hf O O Hf Hf O O Hf O O Hf O O O Hf Hf O O O Hf O Hf O Hf O Sc Sc Sc Ta Sc O O Ta O Sc O O Ta O O O Sc O O O O O O Ta O Ta O O O O O O Ta O O O", "tags": "111010101100101011100001100001100000100110101101111001101110001000011100111121222112111212221112212122221211222122212111211211122111122112212222111111111111111111111111111111111111", "positions_angstrom": [[2.685, 8.368, 11.912], [0.1, 0.825, 10.464], [1.298, 1.776, 16.83], [9.895, 1.526, 6.355], [6.25, 2.356, 12.301], [2.95, 8.216, 5.633], [2.107, 9.759, 12.476], [3.954, 6.67, 9.057], [7.406, 8.565, 14.727], [10.203, 1.035, 12.017], [7.539, 0.433, 5.586], [5.524, 9.154, 5.558], [1.456, 7.236, 11.918], [8.316, 4.594, 7.998], [6.174, 9.792, 10.928], [4.426, 3.384, 8.88], [2.239, 4.259, 12.754], [7.245, 4.388, 9.173], [1.923, 2.66, 10.556], [0.412, 2.685, 6.898], [1.203, 8.597, 7.544], [1.874, 0.763, 8.522], [1.94, 2.366, 6.481], [7.469, 5.665, 10.18], [8.277, 5.695, 11.586], [10.326, 4.081, 6.333], [7.068, 9.426, 6.028], [8.041, 10.284, 8.627], [0.317, 2.795, 8.526], [5.602, 8.517, 10.099], [2.218, 2.763, 12.162], [9.375, 7.399, 7.578], [2.1, 6.208, 7.127], [9.219, 7.242, 5.96], [4.06, 9.236, 6.287], [2.875, 1.327, 7.332], [0.98, 1.814, 12.75], [3.12, 4.274, 8.552], [8.546, 5.795, 5.636], [7.665, 2.84, 11.681], [10.067, 10.317, 13.057], [1.636, 7.568, 6.354], [8.161, 4.241, 12.292], [5.764, 4.244, 8.527], [7.528, 3.069, 10.082], [4.897, 1.927, 11.514], [8.265, 1.59, 6.463], [4.227, 8.24, 9.315], [0.55, 6.774, 10.66], [4.579, 3.095, 10.448], [7.594, 10.157, 10.169], [0.289, 7.352, 5.428], [3.415, 0.221, 6.288], [9.923, 5.848, 11.398], [3.032, 8.676, 10.336], [9.588, 9.929, 8.292], [8.8, 1.784, 12.027], [5.132, 0.548, 10.708], [7.757, 6.751, 12.647], [7.849, 1.303, 8.042], [10.303, 8.498, 8.341], [2.657, 5.803, 8.601], [1.425, 5.902, 9.644], [7.112, 9.356, 7.66], [8.732, 4.411, 6.454], [4.313, 8.902, 7.838], [8.168, 8.371, 5.426], [1.051, 1.75, 9.532], [3.602, 1.945, 12.495], [10.412, 8.03, 9.886], [4.19, 2.051, 7.978], [7.878, 3.098, 5.962], [10.024, 9.996, 17.85], [6.282, 9.572, 12.497], [0.429, 6.403, 22.109], [2.707, 7.873, 17.008], [0.427, 4.742, 25.79], [2.935, 9.602, 14.936], [3.929, 4.743, 25.79], [0.428, 9.992, 25.791], [9.18, 2.333, 23.781], [3.984, 9.143, 18.716], [8.711, 4.116, 17.443], [7.428, 9.99, 25.79], [5.748, 7.37, 21.631], [2.249, 7.18, 21.63], [7.226, 10.582, 20.107], [3.93, 9.991, 25.79], [3.957, 10.295, 20.442], [5.679, 10.308, 23.971], [5.677, 2.335, 23.781], [9.18, 10.308, 23.97], [2.771, 8.971, 21.3], [5.961, 9.277, 21.121], [1.606, 4.903, 18.794], [2.178, 8.841, 25.361], [3.925, 7.551, 25.728], [5.559, 1.226, 20.035], [9.18, 3.591, 25.363], [5.37, 9.546, 15.895], [3.929, 6.176, 24.26], [7.431, 4.742, 25.791], [7.431, 7.55, 25.731], [3.93, 2.301, 25.738], [9.299, 6.125, 17.892], [2.178, 5.06, 23.972], [2.454, 6.586, 19.674], [5.178, 6.881, 19.812], [9.18, 5.055, 23.968], [5.679, 3.591, 25.364], [9.18, 8.84, 25.362], [7.454, 6.471, 22.056], [0.429, 7.549, 25.735], [3.93, 0.929, 24.265], [2.173, 7.587, 23.777], [3.996, 6.446, 22.172], [0.43, 2.3, 25.736], [2.64, 1.115, 19.933], [9.209, 5.833, 21.199], [7.312, 3.752, 19.102], [2.181, 2.338, 23.783], [7.484, 1.062, 22.052], [9.193, 2.081, 21.591], [2.179, 3.593, 25.365], [0.44, 1.324, 22.053], [7.982, 5.696, 19.408], [2.226, 2.305, 21.438], [5.68, 5.059, 23.973], [5.68, 7.584, 23.779], [5.417, 2.516, 21.695], [3.532, 5.134, 17.922], [1.335, 3.593, 20.205], [9.267, 3.971, 21.412], [7.43, 0.926, 24.263], [0.428, 6.178, 24.261], [10.21, 8.049, 17.653], [3.801, 3.524, 21.558], [7.429, 2.3, 25.733], [0.43, 0.928, 24.264], [7.894, 6.978, 16.582], [7.431, 6.175, 24.261], [9.182, 7.584, 23.779], [5.679, 8.841, 25.361], [2.18, 10.312, 23.974], [0.63, 5.378, 13.665], [3.852, 5.66, 14.082], [5.361, 8.608, 13.972], [6.751, 8.649, 16.832], [1.061, 7.398, 16.101], [9.192, 10.099, 19.593], [0.247, 9.457, 15.297], [3.988, 7.117, 18.384], [5.792, 3.528, 17.828], [8.714, 10.156, 14.686], [4.203, 4.102, 15.281], [8.338, 1.66, 14.917], [4.115, 3.382, 16.978], [3.948, 0.978, 22.173], [7.797, 4.636, 15.015], [4.027, 1.521, 16.851], [3.51, 10.014, 16.916], [5.687, 6.605, 14.407], [10.393, 3.808, 14.681], [5.453, 7.254, 17.199], [8.425, 9.936, 16.656], [3.86, 7.703, 12.801], [2.065, 6.278, 14.644], [1.472, 10.43, 14.216], [2.052, 3.11, 17.421], [7.777, 6.472, 14.62], [8.221, 2.017, 19.689], [-0.066, 5.903, 19.55], [6.521, 3.884, 20.866], [1.676, 1.53, 15.241], [1.495, 10.789, 17.524], [10.17, 1.912, 16.9], [9.02, 3.194, 15.708], [6.734, 9.424, 18.498], [0.596, 5.619, 17.086], [9.718, 6.594, 14.537]]}, "run_times": ["melt and quench of 2 cells with the learned potential PET-MAD, 64 runs (180 atoms): 2,666 to 7,675 s each on 4 vCPUs (AMD EPYC, Intel Xeon).", "r²SCAN relaxation, 128 runs (180 atoms): 144 to 955 s each on 16 vCPUs (AMD EPYC, Intel Xeon).", "HSE06 single point, 4 runs (180 atoms): 532 to 933 s each on 16 vCPUs (AMD EPYC)."]}